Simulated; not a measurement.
{"formula": "CaLuCuSe2S", "space_group": "Cmcm", "property": "effective masses", "method": {"name": "r²SCAN without spin–orbit coupling or phonons, as the bare bands' conductivity masses, averaged over each edge's carriers at 300 K", "program": "The DFT code and BoltzTraP2 26.3.1", "known_error": "In our tests against HSE06 with spin–orbit coupling, r²SCAN's mean masses were 8% off for the electrons of 12 semiconductors and 13% off for the holes of nine, which were mostly too light."}, "notes": ["A carrier's mass is the harmonic mean over directions.", "The distance to the next band is the least at one k-point, among the states within 0.1 eV of the edge.", "Coordinates of k are in the reciprocal axes of the conventional cell.", "The remaining notes are on the crystal's structure and ground state.", "r²SCAN puts Cu's and Ag's filled d levels too high, so such a compound's gap is typically 0.6 to 1.1 eV too narrow, and can close."], "values": {"electron_mass_mₑ": 0.59, "electron_masses_by_direction_mₑ": {"along a": 0.34, "along b": 0.86, "along c": 0.99}, "electron_density_of_states_mass_mₑ": 0.66, "effective_density_of_conduction_states_at_300_K_per_cm3": 1.4e+19, "conduction_bottom_at": "zone-boundary point k = (0, 1, 0)", "distance_to_the_next_conduction_band_eV": 0.44, "hole_mass_mₑ": 0.95, "hole_masses_by_direction_mₑ": {"along a": 0.73, "along c": 1.0, "along b": 1.3}, "hole_density_of_states_mass_mₑ": 1.3, "effective_density_of_valence_states_at_300_K_per_cm3": 3.5e+19, "valence_top_at": "Γ", "distance_to_the_next_valence_band_eV": 0.0}, "structure": {"cell": {"a": 3.917, "b": 12.984, "c": 10.095}, "sites": [["Ca", "4c", 0, 0.2581, 0.25], ["Lu", "4a", 0, 0, 0], ["Cu", "4c", 0, 0.5212, 0.25], ["Se", "8f", 0, 0.3564, 0.567], ["S", "4c", 0, 0.9208, 0.25]], "relaxed_in": "r²SCAN", "starting_structure": "a calculated one from the Open Quantum Materials Database"}, "ground_state": {"method": "r²SCAN", "program": "dft", "energy_above_hull_meV_per_atom": 1, "magnetic_order": "none"}, "run_times": {"this_property": ["r²SCAN single point with band energies, 2 runs (12 atoms, 48 k-points): 17 s (bands at 54 k-points) and 23 s (bands at 50 k-points) on 4 vCPUs (AMD EPYC).", "r²SCAN single point with band energies, 4 runs (12 atoms, 48 k-points): from 12 s (bands at 148 k-points) to 17 s (bands at 320 k-points) on 16 vCPUs (AMD EPYC), summing to 56 s.", "BoltzTraP2, band interpolation and Boltzmann transport (12 atoms, 6 bands, 456 irreducible k-points): 13 s on 4 vCPUs (Intel Xeon).", "Together these used 18 vCPU-minutes."]}}